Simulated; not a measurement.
{"formula": "Hf6NbIr5", "space_group": "Cmmm", "property": "relaxed structure and formation energy", "method": {"name": "r²SCAN", "program": "dft", "known_error": "On alloys and other crystals with few anions or none in our tests, it missed measured formation enthalpies by 0.05 eV per atom and volumes by 1.5% on average. Its competing phases and elements may have used any of our builds. Put on one zero, their energies agreed within 0.13 meV per atom in nine of ten, but about one magnetic run in fifty ended in another state."}, "notes": ["A learned potential took the relaxation's first steps, and DFT finished it. No distortion of lower symmetry was looked for, except any that an order of spins or orbitals brings, so the crystal may be unstable against one.", "The values with spin–orbit coupling rest on a further run, with no atom moved. All the others leave it out.", "The hull is built from a list of measured and predicted phases of these elements, in the same method. Most of those were relaxed by a learned potential and then loosely by DFT, which in a few left the potential's cell as it was.", "In our tests the cohesive energies of 22 transition metals missed by 0.4 eV per atom on average, and a compound carries its elements' errors in proportion.", "The states at the Fermi level are averaged over about 0.1 eV.", "A label such as Hf1 counts that element's sites, in the structure's order.", "The formation energy is relative to hcp Hf, bcc Nb and fcc Ir.", "Our list of phases has no other structure of this formula, so none was compared."], "structure": {"cell": {"a": 4.583, "b": 13.775, "c": 6.678}, "sites": [["Hf", "4k", 0, 0, 0.251], ["Hf", "8n", 0, 0.3328, 0.2498], ["Nb", "2b", 0.5, 0, 0], ["Ir", "2c", 0.5, 0, 0.5], ["Ir", "4i", 0, 0.1689, 0], ["Ir", "4j", 0, 0.1678, 0.5]], "relaxed_in": "r²SCAN", "before_relaxation": {"source": "a calculated one from the Alexandria database", "space_group": "Cmmm", "cell": {"a": 4.623, "b": 13.891, "c": 6.643}, "sites": [["Hf", "4k", 0, 0, 0.2519], ["Hf", "8n", 0, 0.333, 0.2508], ["Nb", "2b", 0.5, 0, 0], ["Ir", "2c", 0.5, 0, 0.5], ["Ir", "4i", 0, 0.1685, 0], ["Ir", "4j", 0, 0.168, 0.5]]}}, "values": {"formation_energy_eV_per_atom": -0.867, "energy_above_hull_meV_per_atom": 43, "cohesive_energy_eV_per_atom": 7.55, "band_gap_eV": 0.0, "states_at_fermi_level_per_eV_per_atom": 0.5, "unenhanced_sommerfeld_coefficient_mJ_per_K2_per_mol_of_atoms": 1.18, "density_g_per_cm3": 16.74, "volume_Å3_per_atom": 17.57, "magnetic_order": "none", "formation_energy_with_spin_orbit_eV_per_atom": -0.871, "band_gap_with_spin_orbit_eV": 0.0, "states_at_fermi_level_with_spin_orbit_per_eV_per_atom": 0.53, "dimensions_of_bonding": 3, "is_polar": false, "nearest_neighbours_Å": {"Hf–Ir": 2.81, "Hf–Nb": 2.84}, "neighbours": {"Hf1": "6 Ir (2 at 2.83, 2 at 2.85 and 2 at 2.87 Å), 2 Nb at 2.84 Å and 6 Hf (4 at 3.25, 1 at 3.33 and 1 at 3.35 Å)", "Hf2": "7 Ir at 2.81 to 2.85 Å, 1 Nb at 2.84 Å and 6 Hf (2 at 3.23, 2 at 3.25 and 2 at 3.34 Å)", "Nb": "8 Hf at 2.84 Å and 6 Ir (4 at 3.27 and 2 at 3.34 Å)", "Ir1": "8 Hf (4 at 2.83 and 4 at 2.85 Å), 4 Ir at 3.25 Å and 2 Nb at 3.34 Å", "Ir2": "8 Hf (2 at 2.81, 4 at 2.83 and 2 at 2.87 Å), 4 Ir (2 at 3.20 and 2 at 3.34 Å) and 2 Nb at 3.27 Å", "Ir3": "8 Hf (2 at 2.82, 4 at 2.84 and 2 at 2.85 Å) and 6 Ir (2 at 3.22, 2 at 3.25 and 2 at 3.34 Å)"}, "lowest_mixture_of_other_formulas": [{"formula": "HfIr", "space_group": "Cmcm", "share_of_atoms": 0.556, "formation_energy_eV_per_atom": -1.053, "structure_is_by_analogy": true}, {"formula": "Hf2Ir", "space_group": "Pnma", "share_of_atoms": 0.333, "formation_energy_eV_per_atom": -0.812, "structure_is_from": "OQMD"}, {"formula": "Nb3Ir", "space_group": "Pm-3n", "share_of_atoms": 0.111, "formation_energy_eV_per_atom": -0.487, "structure_is_from": "the Materials Project"}], "energy_above_that_mixture_meV_per_atom": 43}, "notes_on_the_results": {"notes": ["No lower state came from starting with parallel or opposed spins."]}, "run_times": {"relaxation_and_ground_state": ["The learned potential PET-MAD, first guess at the structure, which DFT may not use (12 atoms): 13 s on 4 vCPUs (AMD EPYC).", "r²SCAN single point, 8 runs (12 atoms): from 16 s (144 k-points, light settings) to 59 s (144 k-points, spin-polarised, light settings) on 4 vCPUs (Intel Xeon), summing to 4.6 min.", "r²SCAN single point, 4 runs: from 16 s (12 atoms, 432 k-points) to 40 s (24 atoms, 80 k-points, spin-polarised, light settings) on 16 vCPUs (Intel Xeon), summing to 1.8 min.", "r²SCAN relaxation, 2 runs (12 atoms, 5 steps): 27 s (200 k-points) and 41 s (432 k-points) on 16 vCPUs (Intel Xeon).", "r²SCAN single point with band energies (12 atoms, 192 k-points, bands at 188 k-points): 21 s on 16 vCPUs (Intel Xeon).", "r²SCAN single point with density of states (12 atoms, 135 k-points, 1,080-point k-mesh for the density of states): 26 s on 16 vCPUs (Intel Xeon).", "r²SCAN+SOC single point with density of states (12 atoms, 135 k-points, 1,080-point k-mesh for the density of states): 54 s on 16 vCPUs (AMD EPYC).", "Together these used 94 vCPU-minutes."]}}